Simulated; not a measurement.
{"material": "amorphous C₅₂Si₄₈ at 2.216 g/cm³", "family": "covalent amorphous films", "design": {"base": "Si", "second": "C", "second_percent": 52, "third": null, "third_percent": 0, "fourth": null, "fourth_percent": 0, "packing": 85}, "nominal_atomic_percent": {"C": 52.0, "Si": 48.0}, "method": "One cell of this glass, which learned potentials quenched from the melt and DFT then relaxed. One cell's values scatter about the glass's. Springs hindered gas molecules from forming while it was hot, and where there is Si they also hinder any O from bonding to C or H. The density is an input. So fast a quench leaves far more dangling bonds than a real film has, and the composition may really crystallise or unmix. VASP then calculated the cells in r²SCAN+rVV10 at one k-point, without spin. A cell counts as relaxed if no force is over 0.15 eV/Å. A learned potential proposes how the ions follow a strain or a field, and directions in which it slides are pinned. That can leave one cell's modulus a fifth too high. The moduli are Voigt's averages, an upper bound. Neighbours are counted within 0.4 Å of the sum of their covalent radii but not across four-membered rings, and their means are over the atoms other than hydrogen. The mean bond length averages each kind of bond's median, and leaves out bonds to hydrogen. The formation energy is from the elements' crystals and molecules, whose runs had their own cutoff and k-meshes, with no correction. The electrons' responses are plain r²SCAN's. The spectrum is of independent electrons on a finer mesh, with the empty bands raised by HSE06's shift. The index is at 633 nm, from ε∞ in a finite field, with that spectrum's dispersion. A defect's absorption can pull a cell's index below √ε∞.", "check_against_measurements": {"summary": "Against measurements on deposited films, at their measured densities, this method's mean error, and its root-mean-square error in a change, were: Young's modulus 15% high and 31% (9 cases, and 4 with no value); index 31% high and 76% (10 cases, and 7 with no value); dielectric constant κ 4% low and 23% (13 cases, and 1 with no value). Over amorphous materials of all sorts, they were 1% high and 2% for 50 bond lengths, and 1% high and 13% for 53 coordination numbers. The index did no better than predicting no change. No formation energy or thermal conductivity was compared.", "properties": {"Young's modulus": {"bar": "missed, with an error in a change of 31%, against a bar of 22% and 143% for predicting no change", "least_change_taken_as_resolved": "37%"}, "dielectric constant κ": {"bar": "missed, with an error in a change of 23%, against a bar of 15% and 40% for predicting no change", "least_change_taken_as_resolved": "27%"}, "mean bond length": {"bar": "missed, with an error in a change of 2.7% among films, against a bar of 2% and 22% for predicting no change", "least_change_taken_as_resolved": "4%"}, "mean coordination number": {"bar": "missed, with an error in a change of 13% (15% among films), against a bar of 10% and 69% for predicting no change", "least_change_taken_as_resolved": "17%"}}, "failed": {"refractive index": "an error in a change of 76%, against a bar of 3.5% and 18% for predicting no change"}}, "atoms_in_the_cell": {"C": 52, "Si": 48}, "density_g_per_cm3": 2.216, "youngs_modulus_gpa": 171.219, "mean_coordination": 3.6, "mean_bond_length_angstrom": 1.898, "formation_energy_ev_per_atom": 0.401, "pressure_gpa": -6.523, "bulk_modulus_gpa": 94.284, "shear_modulus_gpa": 71.5, "electronic_dielectric_constant": 7.462, "hse06_gap_between_levels_at_gamma_ev": 0.823, "failures": [], "structure_from_the_learned_potential": {"cubic_cell_side_angstrom": 11.391, "positions_angstrom": {"C": [[9.967, 2.727, 1.973], [11.087, 4.085, 9.665], [6.65, 3.652, 2.469], [2.927, 4.065, 9.188], [10.813, 10.979, 0.613], [1.024, 9.993, 5.845], [9.013, 0.184, 9.91], [4.663, 8.276, 11.022], [2.359, 0.28, 1.154], [3.484, 2.496, 3.208], [8.188, 4.3, 11.381], [3.673, 9.589, 7.246], [6.109, 3.263, 9.373], [1.492, 8.71, 1.1], [6.531, 6.118, 9.554], [8.679, 3.973, 8.625], [9.049, 1.525, 10.367], [11.155, 5.805, 1.956], [0.792, 3.216, 6.89], [3.369, 10.923, 0.639], [4.427, 2.281, 0.444], [0.25, 0.81, 9.162], [10.787, 1.584, 4.736], [2.778, 5.839, 2.768], [5.855, 11.166, 10.322], [6.876, 6.688, 1.287], [1.829, 6.129, 10.812], [3.676, 10.892, 4.482], [0.273, 10.194, 3.259], [4.411, 8.719, 2.375], [8.44, 5.706, 3.707], [6.816, 4.913, 6.402], [1.056, 0.488, 8.112], [3.449, 4.739, 5.792], [4.639, 5.153, 11.383], [2.716, 7.918, 4.845], [1.866, 6.593, 7.765], [7.131, 9.039, 9.233], [8.85, 0.001, 2.749], [5.657, 0.433, 2.158], [11.213, 7.167, 4.364], [4.257, 9.504, 8.316], [5.361, 6.196, 3.976], [11.168, 9.358, 8.961], [1.714, 3.666, 0.805], [0.52, 6.842, 7.744], [7.184, 9.404, 1.274], [0.908, 4.078, 3.817], [10.149, 4.762, 6.092], [9.441, 6.82, 9.73], [0.732, 7.016, 10.768], [9.886, 8.195, 1.839]], "Si": [[2.368, 6.338, 5.961], [2.853, 6.003, 9.213], [10.06, 10.087, 2.207], [8.22, 7.993, 1.152], [0.815, 8.741, 4.432], [5.285, 5.27, 5.479], [9.712, 1.467, 3.355], [6.904, 4.558, 8.263], [0.53, 0.119, 4.633], [7.792, 7.438, 9.39], [4.801, 6.617, 10.143], [3.281, 8.994, 0.765], [4.59, 3.527, 10.369], [0.005, 6.218, 5.971], [7.472, 10.682, 9.783], [11.348, 3.328, 5.239], [5.292, 2.396, 2.252], [10.441, 3.918, 7.805], [8.285, 3.632, 1.679], [2.817, 4.169, 3.902], [9.896, 6.677, 3.104], [4.949, 0.501, 0.258], [4.603, 10.473, 3.059], [5.769, 8.254, 1.176], [10.239, 1.413, 0.595], [9.426, 4.993, 10.045], [2.624, 3.699, 7.334], [0.17, 3.964, 2.018], [11.057, 7.568, 9.276], [6.741, 5.58, 2.925], [0.983, 10.455, 1.514], [2.813, 1.092, 4.491], [1.849, 1.636, 6.845], [2.934, 9.624, 5.596], [0.709, 10.135, 7.655], [3.894, 7.23, 3.496], [1.405, 4.21, 10.37], [7.807, 2.945, 9.986], [6.614, 5.387, 11.357], [2.789, 2.193, 1.342], [2.915, 5.315, 0.932], [5.379, 9.469, 9.753], [8.393, 5.144, 5.452], [0.961, 5.919, 3.374], [10.869, 2.25, 9.978], [10.693, 10.754, 10.048], [7.288, 10.979, 2.054], [0.11, 7.445, 1.056]]}}, "structure_relaxed_by_dft": {"cubic_cell_side_angstrom": 11.391, "positions_angstrom": {"C": [[9.997, 2.684, 1.964], [11.073, 4.065, 9.669], [6.705, 3.63, 2.476], [2.902, 4.047, 9.144], [10.891, 11.0, 0.677], [0.994, 9.936, 5.912], [9.029, 0.156, 9.956], [4.646, 8.279, 11.008], [2.395, 0.265, 1.275], [3.536, 2.539, 3.231], [8.179, 4.25, 11.328], [3.696, 9.665, 7.218], [6.061, 3.281, 9.295], [1.52, 8.702, 1.169], [6.51, 6.128, 9.541], [8.668, 4.017, 8.573], [9.023, 1.528, 10.0], [11.121, 5.808, 1.923], [0.779, 3.185, 6.882], [3.388, 10.91, 0.675], [4.424, 2.279, 0.434], [0.303, 0.815, 9.186], [10.782, 1.567, 4.737], [2.752, 5.845, 2.78], [5.838, 11.17, 10.322], [6.897, 6.677, 1.272], [1.823, 6.097, 10.834], [3.587, 10.929, 4.417], [0.279, 10.197, 3.346], [4.433, 8.713, 2.373], [8.43, 5.809, 3.768], [6.812, 4.962, 6.404], [1.061, 0.446, 8.118], [3.433, 4.763, 5.779], [4.618, 5.145, 11.371], [2.722, 7.938, 4.85], [1.814, 6.573, 7.771], [7.121, 9.054, 9.218], [8.835, 11.355, 2.802], [5.661, 0.419, 2.158], [11.209, 7.158, 4.348], [4.267, 9.544, 8.295], [5.359, 6.192, 3.949], [11.21, 9.332, 9.066], [1.703, 3.636, 0.802], [0.455, 6.842, 7.731], [7.202, 9.398, 1.24], [0.909, 4.072, 3.803], [10.167, 4.766, 6.082], [9.407, 6.814, 9.777], [0.697, 6.958, 10.772], [9.907, 8.226, 1.828]], "Si": [[2.356, 6.364, 5.968], [2.829, 6.008, 9.21], [10.074, 10.096, 2.245], [8.247, 7.989, 1.122], [0.832, 8.702, 4.447], [5.292, 5.283, 5.463], [9.679, 1.444, 3.361], [6.868, 4.622, 8.247], [0.376, 0.013, 4.784], [7.768, 7.448, 9.422], [4.784, 6.619, 10.14], [3.28, 8.986, 0.78], [4.57, 3.526, 10.329], [0.008, 6.219, 5.957], [7.443, 10.658, 9.864], [11.335, 3.341, 5.223], [5.332, 2.396, 2.241], [10.426, 3.959, 7.79], [8.273, 3.53, 1.58], [2.829, 4.205, 3.907], [9.881, 6.707, 3.096], [4.931, 0.498, 0.262], [4.553, 10.486, 2.974], [5.782, 8.249, 1.15], [10.597, 1.44, 0.683], [9.4, 4.979, 10.033], [2.573, 3.759, 7.288], [0.189, 3.986, 2.003], [11.032, 7.529, 9.295], [6.781, 5.622, 2.922], [1.056, 10.423, 1.625], [2.99, 1.21, 4.549], [1.799, 1.617, 6.812], [2.926, 9.643, 5.59], [0.722, 10.061, 7.728], [3.896, 7.225, 3.477], [1.412, 4.209, 10.362], [7.749, 2.928, 9.83], [6.599, 5.363, 11.341], [2.803, 2.178, 1.369], [2.895, 5.298, 0.946], [5.371, 9.475, 9.752], [8.39, 5.223, 5.471], [0.929, 5.925, 3.348], [10.813, 2.25, 9.956], [10.764, 10.752, 10.125], [7.287, 10.946, 2.071], [0.133, 7.467, 1.063]]}}, "run_times": ["melt and quenches on learned NEPs in LAMMPS, and an anneal on PET-MAD-S 1.6, 6 runs (100 atoms): 2,293 to 3,568 s each on 4 vCPUs (AMD EPYC, Intel Xeon).", "r²SCAN+rVV10 relaxation in VASP, 3 runs (100 atoms): 567 to 922 s each on 16 vCPUs (AMD EPYC, Intel Xeon).", "r²SCAN response to a field in VASP, 2 runs (100 atoms): 1,900 to 1,972 s each on 16 vCPUs (AMD EPYC).", "r²SCAN response to a field in VASP (again, by damped steps, as the Born charges had missed their sum rule) (100 atoms): 4,580 s on 16 vCPUs (AMD EPYC).", "r²SCAN+rVV10 force constants in VASP (100 atoms): 547 s on 16 vCPUs (AMD EPYC).", "r²SCAN+rVV10 elastic constants in VASP, 3 runs (100 atoms): 769 to 1,344 s each on 16 vCPUs (AMD EPYC).", "HSE06 levels in VASP, 2 runs (100 atoms): 98 to 140 s each on 16 vCPUs (AMD EPYC).", "r²SCAN optical spectrum in VASP, 2 runs (100 atoms): 291 to 410 s each on 16 vCPUs (AMD EPYC, Intel Xeon).", "r²SCAN response to a field in VASP (again, by damped steps, as the Born charges had missed their sum rule), with no result: 13,055 s on 16 vCPUs (AMD EPYC)."]}